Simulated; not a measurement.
{"formula": "KRhGeO4", "space_group": "Imma", "property": "spin–orbit splittings at the band edges", "method": {"name": "r²SCAN with spin–orbit coupling", "program": "dft", "known_error": "In our tests on 11 semiconductors with no atom heavier than tellurium, r²SCAN's split-off energies were typically 5% under the measured ones (in Carrier and Wei, arXiv:cond-mat/0403409), while its gaps are usually too narrow, and its spin splittings have had only one test against measurement (Sakano et al., arXiv:1205.3005)."}, "notes": ["The bands, and so the gap, were made self-consistent with spin–orbit coupling, with no atom moved.", "The crystal has an inversion, which with time reversal keeps every level twofold, so no band's spins are split.", "Coordinates of k are in the reciprocal axes of the conventional cell.", "The remaining notes are on the crystal's structure and ground state.", "In our tests on compounds of Rh, Ir, Pd, Pt or Au with oxygen or a halogen, the gap in r²SCAN was typically 30 to 50% narrower than HSE06's, which may itself be too wide."], "values": {"r²SCAN_gap_without_the_coupling_eV": 1.65, "r²SCAN_gap_with_the_coupling_eV": 1.65, "valence_top_at": "near k = (0.5, 0.27, 0.48)", "conduction_bottom_at": "zone-boundary point k = (0.5, 0, 0.5)", "valence_spin_splitting_meV": 0, "valence_spin_splitting_coefficient_α_eV_Å": 0, "conduction_spin_splitting_meV": 0, "conduction_spin_splitting_coefficient_α_eV_Å": 0}, "structure": {"cell": {"a": 5.902, "b": 6.831, "c": 8.542}, "sites": [["K", "4e", 0, 0.25, 0.6643], ["Rh", "4a", 0, 0, 0], ["Ge", "4c", 0.25, 0.25, 0.25], ["O", "8h", 0, 0.0681, 0.2391], ["O", "8i", 0.2106, 0.25, 0.0289]], "relaxed_in": "r²SCAN", "starting_structure": "a guess, made by putting other elements into a known structure and scaling its cell"}, "ground_state": {"method": "r²SCAN", "program": "dft", "energy_above_hull_meV_per_atom": 171, "magnetic_order": "none"}, "notes_on_the_results": {"notes": ["Without the coupling, neither edge is a threefold level that lies clear of the other bands, so no split-off energy is given."]}, "run_times": {"this_property": ["r²SCAN+SOC single point with band energies (14 atoms, 4×4×4 k-mesh, with a search for the band edges over many further k-points): 10 s on 16 vCPUs (Intel Xeon)."]}}